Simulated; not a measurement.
{"formula": "NiSeS", "space_group": "P2_13", "property": "relaxed structure and formation energy", "method": {"name": "r²SCAN", "program": "dft", "known_error": "On compounds other than oxides and halides in our tests, it missed measured formation enthalpies by 0.06 eV per atom and volumes by 1.6% on average. Its competing phases and elements may have used any of our builds. Put on one zero, their energies agreed within 0.13 meV per atom in nine of ten, but about one magnetic run in fifty ended in another state."}, "notes": ["A learned potential took the relaxation's first steps, and DFT finished it. No distortion of lower symmetry was looked for, except any that an order of spins or orbitals brings, so the crystal may be unstable against one.", "The hull is built from a list of measured and predicted phases of these elements, in the same method. Most of those were relaxed by a learned potential and then loosely by DFT, which in a few left the potential's cell as it was.", "In our tests the cohesive energies of 22 transition metals missed by 0.4 eV per atom on average, and a compound carries its elements' errors in proportion.", "Our list of phases has no other structure of this formula, so none was compared.", "The relaxed crystal is itself among the listed phases, one from the Materials Project.", "Its gap is called direct or indirect in the zone of the magnetic cell, which is twice as large as the crystal's primitive cell and folds its bands.", "r²SCAN's large moments can open a gap in a chalcogenide or pnictide of Fe, Co or Ni that is really a metal, as FeSe is, though a real gap may also be over twice as wide.", "r²SCAN can choose the wrong magnetic order, or give one to a crystal that really has none."], "values": {"formation_energy_eV_per_atom": -0.359, "energy_above_hull_meV_per_atom": 18, "cohesive_energy_eV_per_atom": 3.74, "band_gap_eV": 0.5, "gap_is_direct": false, "least_direct_gap_eV": 0.82, "density_g_per_cm3": 5.59, "volume_Å3_per_atom": 16.81, "magnetic_order": "antiferromagnetic", "kind_of_order_is_decided_in_this_method": true, "net_moment_μB_per_formula_unit": 0.0, "dimensions_of_bonding": 3, "is_polar": false, "nearest_neighbours_Å": {"Se–S": 2.23, "Ni–S": 2.41}, "neighbours": {"Ni": "3 S at 2.41 Å and 3 Se at 2.51 Å [NiS₃Se₃ octahedron, angles 85 to 96°]", "Se": "1 S at 2.23 Å and 3 Ni at 2.51 Å", "S": "1 Se at 2.23 Å and 3 Ni at 2.41 Å"}, "lowest_mixture_of_other_formulas": [{"formula": "NiS2", "space_group": "Pa-3", "share_of_atoms": 0.5, "formation_energy_eV_per_atom": -0.429, "structure_is_from": "the Materials Project"}, {"formula": "NiSe2", "space_group": "Pa-3", "share_of_atoms": 0.5, "formation_energy_eV_per_atom": -0.325, "structure_is_from": "the Materials Project"}], "energy_above_that_mixture_meV_per_atom": 18}, "structure": {"cell": {"a": 5.865}, "sites": [["Ni", "4a", 0.0099, 0.0099, 0.0099], ["Se", "4a", 0.388, 0.388, 0.388], ["S", "4a", 0.6079, 0.6079, 0.6079]], "relaxed_in": "r²SCAN", "before_relaxation": {"source": "a calculated one from the Open Quantum Materials Database", "space_group": "P2_13", "cell": {"a": 5.782}, "sites": [["Ni", "4a", 0.0101, 0.0101, 0.0101], ["Se", "4a", 0.3834, 0.3834, 0.3834], ["S", "4a", 0.6127, 0.6127, 0.6127]]}}, "notes_on_the_results": {"notes": ["Through its 3 S, Ni shares corners with 6 Ni (Ni–S–Ni 115°). That count leaves out Se.", "The formation energy is relative to ferromagnetic fcc Ni, trigonal Se and orthorhombic S₈.", "In its magnetic order, a distortion strains the crystal by up to 0.3% and shifts atoms by up to 0.02 Å, which is averaged out in the structure that is given. Before that averaging, half of Ni has 3 S (1 at 2.39, 1 at 2.40 and 1 at 2.42 Å) and half has 3 S (1 at 2.42 and 2 at 2.43 Å)."]}, "run_times": {"relaxation_and_ground_state": ["The learned potential PET-OMat, first guess at the structure, which DFT may not use (12 atoms): 8 s on 4 vCPUs (AMD EPYC).", "r²SCAN single point, 5 runs (12 atoms): from 11 s (250 k-points, light settings) to 39 s (432 k-points, spin-polarised) on 4 vCPUs (AMD EPYC), summing to 1.7 min.", "r²SCAN single point, 11 runs (spin-polarised): from 12 s (12 atoms, 250 k-points, light settings) to 68 s (24 atoms, 216 k-points) on 16 vCPUs, summing to 5.8 min.", "r²SCAN relaxation, 3 runs (spin-polarised, 5 steps): from 19 s (12 atoms, 250 k-points) to 28 s (24 atoms, 48 k-points) on 16 vCPUs (AMD EPYC), summing to 67 s.", "r²SCAN single point with band energies, 4 runs (24 atoms, 216 k-points, spin-polarised): from 75 s (bands at 17 k-points) to 2.0 min (bands at 108 k-points) on 16 vCPUs, summing to 6.3 min.", "Together these used 3.7 vCPU-hours."]}}